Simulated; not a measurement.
{"formula": "VTe2", "space_group": "C2/m", "property": "electric field gradients and quadrupole couplings", "method": {"name": "r²SCAN+rVV10", "program": "dft", "known_error": "In our tests on 74 crystals, none a known magnet or with a U, 83 quadrupole couplings lay typically 10% from the measured ones, but small ones can be far off, and in four salts with nearly degenerate d orbitals Fe's Mössbauer splittings were mostly 1.6 to 3 times too large."}, "notes": ["The gradients are for atoms at rest. Vzz is the tensor's principal value of largest size. A coupling is the size of eQVzz/h, for the isotope's tabulated quadrupole moment Q (Stone, IAEA, INDC(NDS)-0833, 2021). A site's number counts its element's sites in the structure's order.", "Spin–orbit coupling is left out, which can move the gradients at and beside Te. In our tests it moved some heavy elements' by next to nothing, and Bi's in Bi₂Se₃ by over half.", "The gradients are those of the magnetic state, whose order, uneven filling of the orbitals or slight distortion can give a site a gradient or an asymmetry that the structure's symmetry forbids. Where it makes a site's atoms differ, the largest is given. An NQR line leaves out the hyperfine field of that order, which would split it.", "The remaining notes are on the crystal's structure and ground state.", "A crystal with this formula and space group has been made, but this one began from another, predicted structure, and needn't have the same arrangement of atoms.", "r²SCAN+rVV10 can give a metal moments that are too large, or that the real one lacks, and can choose the wrong order.", "r²SCAN's large moments on V made several metals' volumes over 5% too large in our tests."], "caution": "Some of these results are doubtful; see the notes after them.", "values": {"sites": {"V": {"Vzz_1e21_V_per_m2": 3.38, "asymmetry": 0.42, "Vzz_axis": "along b", "isotope": "51V", "quadrupole_coupling_size_MHz": 4.25, "highest_NQR_line_MHz": 0.894}, "Te1": {"Vzz_1e21_V_per_m2": 11.5, "asymmetry": 0.33}, "Te2": {"Vzz_1e21_V_per_m2": -11.6, "asymmetry": 0.47}}}, "structure": {"cell": {"a": 14.318, "b": 3.63, "c": 6.629, "beta": 115.93}, "sites": [["V", "4i", 0.2459, 0, 0.2815], ["Te", "4i", 0.1384, 0, 0.8185], ["Te", "4i", 0.3906, 0, 0.707]], "relaxed_in": "r²SCAN+rVV10", "starting_structure": "a calculated one from the Alexandria database"}, "ground_state": {"method": "r²SCAN+rVV10", "program": "dft", "energy_above_hull_meV_per_atom": 85, "magnetic_order": "ferromagnetic", "kind_of_order_is_decided_in_this_method": false}, "notes_on_the_results": {"notes": ["By Löwdin's projections, V's d orbitals hold 3.89 electrons, and dxy + dx²−y² − (dxz + dyz)/2 − dz² is +0.14, with z along the axis of Vzz. These counts move charge from anions to cations, so they compare only between sites with like neighbours, and to about 0.03 electron. A positive imbalance makes Vzz more positive, but uneven p orbitals, which aren't counted, often outweigh it.", "At Te1 and Te2, a coarser mesh of k-points may change the gradient by up to a quarter, or by 0.04 × 10²¹ V/m² where it is small.", "The remaining notes are on the crystal's structure and ground state.", "The crystal lies 85 meV per atom above another structure of this formula, one built by analogy with a form of MnTe₂, in space group Pa-3.", "The magnetic order is undecided, since the lowest states are too close to rank with confidence."]}, "run_times": {"this_property": ["r²SCAN+rVV10 single point with electric field gradients, 2 runs (6 atoms, spin-polarised): 64 s (1,296 k-points) and 81 s (3,024 k-points) on 16 vCPUs (AMD EPYC).", "r²SCAN+rVV10 single point (6 atoms, 648 k-points, spin-polarised): 34 s on 16 vCPUs (AMD EPYC).", "Together these used 48 vCPU-minutes."]}}